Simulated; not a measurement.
{"material": "amorphous Ta₆₇Hf₂₃Nb₁₀ oxide", "family": "optical oxide films and glasses", "design": {"base": "Ta", "second": "Hf", "second_percent": 23, "third": "Nb", "third_percent": 10, "fourth": null, "fourth_percent": 0}, "nominal_atomic_percent": {"Hf": 6.79, "Nb": 2.95, "O": 70.46, "Ta": 19.79}, "method": "One cell of this glass, which learned potentials quenched from the melt and DFT then relaxed. One cell's values scatter about the glass's. Springs kept the hot anions from pairing. So fast a quench leaves more disorder than a real glass has, and the composition may really crystallise or unmix. VASP then calculated the cells in r²SCAN+rVV10 at one k-point, without spin. A cell counts as relaxed if no force is over 0.15 eV/Å. A learned potential proposes how the ions follow a strain or a field, and directions in which it slides are pinned. That can leave one cell's modulus a fifth too high. The moduli are Voigt's averages, an upper bound. Neighbours are counted within 1.32 times the cation's usual distance to its three nearest anions, and their means are over the cations. The mean bond length averages each kind of bond's median. The formation energy is from the elements' crystals and molecules, whose runs had their own cutoff and k-meshes, with no correction. The electrons' responses are plain r²SCAN's. The spectrum is of independent electrons on a finer mesh, with the empty bands raised by HSE06's shift. Tauc's line is fitted where α is 30,000 to 200,000 per cm, and no gap is given where it ends well below the cells' lowest transitions. The index is at 633 nm, from ε∞ in a finite field, with that spectrum's dispersion.", "check_against_measurements": {"summary": "Against measurements on dense films and bulk glasses of oxides and oxynitrides, this method's mean error, and its root-mean-square error in a change, were: density 1% low and 5% (45 cases); Young's modulus 18% low and 21% (29 cases); index 1% high and 3% (34 cases); dielectric constant κ 3% low and 37% (76 cases); Tauc gap 13% low and 23% (31 cases, and 1 with no value). Over amorphous materials of all sorts, they were 1% high and 2% for 50 bond lengths, and 1% high and 13% for 53 coordination numbers. No formation energy or thermal conductivity was compared.", "properties": {"density": {"bar": "met", "least_change_taken_as_resolved": "12%"}, "Young's modulus": {"bar": "missed, with an error in a change of 21% (23% among films), against a bar of 11% and 64% for predicting no change", "least_change_taken_as_resolved": "26%"}, "refractive index": {"bar": "missed, with an error in a change of 4.1% among films, against a bar of 3.5% and 19% for predicting no change", "least_change_taken_as_resolved": "7%"}, "dielectric constant κ": {"bar": "missed, with an error in a change of 37% (45% among films), against a bar of 15% and 90% for predicting no change", "least_change_taken_as_resolved": "57%"}, "Tauc gap": {"bar": "missed, with an error in a change of 23%, against a bar of 9% and 39% for predicting no change", "least_change_taken_as_resolved": "26%"}, "mean bond length": {"bar": "missed, with an error in a change of 2.7% among films, against a bar of 2% and 22% for predicting no change", "least_change_taken_as_resolved": "4%"}, "mean coordination number": {"bar": "missed, with an error in a change of 13% (15% among films), against a bar of 10% and 69% for predicting no change", "least_change_taken_as_resolved": "17%"}}}, "atoms_in_the_cell": {"Hf": 7, "Nb": 3, "O": 69, "Ta": 19}, "density_g_per_cm3": 7.425, "youngs_modulus_gpa": 73.459, "mean_coordination": 5.655, "mean_bond_length_angstrom": 1.994, "formation_energy_ev_per_atom": -3.138, "static_dielectric_constant": 17.363, "refractive_index": 2.077, "tauc_gap_ev": 4.574, "bulk_modulus_gpa": 58.979, "shear_modulus_gpa": 28.419, "electronic_dielectric_constant": 4.146, "hse06_gap_between_levels_at_gamma_ev": 4.406, "failures": [], "structure_from_the_learned_potential": {"cubic_cell_side_angstrom": 11.187, "positions_angstrom": {"Hf": [[7.831, 10.375, 9.797], [10.763, 10.051, 8.904], [0.002, 10.874, 0.826], [5.036, 0.25, 8.701], [4.296, 6.072, 1.956], [2.424, 1.763, 7.166], [2.697, 2.863, 1.556]], "Nb": [[5.215, 8.839, 6.895], [3.245, 5.141, 5.387], [5.227, 3.791, 7.338]], "O": [[2.663, 2.118, 3.449], [9.431, 10.543, 5.294], [1.536, 9.326, 0.788], [2.914, 4.82, 1.435], [5.015, 5.326, 6.245], [11.042, 3.44, 10.638], [0.91, 8.532, 8.694], [0.297, 11.157, 4.077], [4.909, 4.69, 8.949], [10.441, 5.478, 4.455], [9.792, 4.739, 2.051], [1.88, 4.961, 4.075], [7.777, 5.597, 5.291], [4.464, 2.083, 7.809], [6.008, 5.434, 1.096], [8.656, 6.13, 7.931], [7.937, 6.652, 2.672], [2.987, 2.356, 10.751], [4.351, 10.987, 10.587], [0.282, 11.076, 7.282], [1.795, 0.809, 1.202], [0.812, 11.157, 10.1], [9.021, 8.704, 8.922], [7.294, 11.092, 0.487], [7.144, 0.796, 6.396], [9.771, 10.279, 10.723], [5.218, 2.439, 5.216], [2.345, 6.443, 6.378], [4.514, 4.771, 3.726], [10.914, 7.078, 6.705], [3.184, 7.655, 2.729], [5.305, 9.432, 1.93], [6.848, 1.06, 9.176], [4.712, 2.67, 1.896], [2.459, 9.868, 3.326], [4.196, 6.949, 0.038], [8.311, 3.427, 0.584], [4.188, 8.02, 8.229], [7.209, 4.014, 2.98], [6.996, 3.337, 7.406], [6.331, 6.925, 9.209], [0.972, 2.643, 8.251], [1.025, 1.919, 5.518], [9.166, 2.936, 8.877], [6.601, 7.831, 6.232], [2.626, 6.129, 9.024], [2.696, 0.213, 5.943], [7.469, 8.578, 11.06], [0.648, 3.428, 2.096], [6.675, 1.322, 3.484], [0.121, 5.641, 8.951], [10.353, 4.356, 6.875], [2.874, 0.439, 8.651], [0.693, 6.68, 1.994], [8.297, 9.42, 2.848], [6.16, 9.796, 4.525], [5.525, 7.357, 3.573], [8.54, 6.034, 10.96], [9.09, 0.115, 8.423], [3.999, 8.564, 5.45], [10.711, 9.449, 2.166], [10.126, 1.284, 1.432], [4.94, 10.737, 6.757], [9.006, 7.864, 4.895], [0.384, 8.364, 4.164], [9.458, 1.942, 6.359], [4.239, 11.185, 3.982], [6.248, 9.745, 8.657], [3.059, 3.681, 6.492]], "Ta": [[7.254, 7.138, 4.435], [4.378, 9.168, 3.65], [2.223, 0.5, 4.19], [1.362, 8.453, 2.406], [10.744, 0.726, 5.813], [7.806, 5.169, 1.444], [5.672, 3.09, 3.407], [8.119, 1.73, 7.777], [0.332, 5.149, 2.989], [5.948, 0.48, 4.972], [7.094, 9.553, 1.418], [10.821, 3.795, 8.708], [9.583, 5.875, 6.163], [2.652, 0.559, 10.606], [10.1, 3.084, 0.992], [8.136, 7.068, 9.451], [9.942, 9.306, 3.989], [1.196, 6.861, 7.97], [4.417, 6.518, 9.475]]}}, "structure_relaxed_by_dft": {"cubic_cell_side_angstrom": 11.072, "positions_angstrom": {"Hf": [[7.718, 10.22, 9.767], [10.64, 10.07, 8.827], [10.915, 11.015, 0.888], [4.918, 0.167, 8.686], [4.194, 5.926, 1.978], [2.245, 1.563, 7.198], [2.761, 2.722, 1.52]], "Nb": [[5.123, 8.721, 6.863], [3.205, 5.025, 5.313], [5.015, 3.67, 7.315]], "O": [[2.723, 2.151, 3.473], [9.761, 10.058, 5.679], [1.796, 9.458, 0.525], [2.926, 4.661, 1.254], [4.882, 5.25, 6.219], [10.932, 3.512, 10.566], [0.949, 8.622, 8.553], [0.163, 11.024, 3.986], [4.691, 4.571, 8.907], [10.483, 5.371, 4.386], [9.694, 5.001, 1.967], [2.111, 5.42, 3.762], [7.698, 5.576, 5.083], [4.256, 1.967, 7.806], [5.892, 5.398, 1.037], [8.506, 6.083, 7.703], [7.641, 7.067, 2.398], [3.086, 1.941, 10.759], [4.352, 10.545, 10.5], [0.373, 0.336, 7.418], [1.683, 0.797, 1.408], [0.669, 0.199, 10.08], [8.953, 8.64, 8.777], [7.243, 10.778, 0.605], [7.091, 0.643, 6.385], [9.65, 10.155, 10.646], [5.233, 2.327, 5.182], [2.237, 6.205, 6.402], [4.508, 4.55, 3.685], [10.791, 7.112, 6.607], [3.188, 7.645, 2.537], [5.421, 9.171, 2.032], [6.725, 1.017, 9.146], [4.78, 2.548, 1.856], [2.386, 9.75, 3.233], [4.107, 6.927, 0.097], [8.193, 3.561, 0.54], [4.02, 7.941, 8.162], [7.199, 4.09, 2.912], [6.802, 3.25, 7.387], [6.186, 6.786, 9.061], [1.138, 2.911, 8.21], [0.978, 1.884, 5.379], [9.127, 2.903, 8.745], [6.528, 7.652, 6.263], [2.464, 6.084, 9.068], [2.542, 0.09, 5.831], [7.428, 8.388, 10.865], [0.65, 3.521, 2.153], [6.722, 1.241, 3.489], [11.025, 5.783, 8.916], [10.292, 4.367, 6.783], [2.785, 0.198, 8.678], [0.788, 6.677, 1.56], [8.438, 9.586, 2.941], [6.112, 9.523, 4.576], [5.321, 7.09, 3.667], [8.455, 5.984, 10.745], [8.967, 0.134, 8.371], [3.877, 8.406, 5.411], [10.762, 9.403, 2.043], [9.861, 1.461, 1.521], [4.806, 10.605, 6.698], [8.964, 7.727, 4.762], [0.449, 8.024, 3.853], [9.232, 1.927, 6.194], [4.206, 11.008, 3.934], [6.177, 9.579, 8.521], [3.004, 3.467, 6.266]], "Ta": [[7.08, 7.182, 4.448], [4.275, 8.998, 3.629], [2.16, 0.5, 4.08], [1.422, 8.408, 2.062], [10.583, 0.745, 5.788], [7.698, 5.306, 1.382], [5.74, 3.001, 3.354], [7.983, 1.722, 7.75], [0.451, 5.293, 2.847], [5.907, 0.412, 4.954], [7.205, 9.18, 1.518], [10.732, 3.9, 8.623], [9.509, 5.882, 5.99], [2.596, 0.138, 10.657], [9.963, 3.263, 1.031], [8.013, 7.019, 9.251], [10.04, 9.191, 3.985], [1.15, 6.889, 7.915], [4.286, 6.439, 9.435]]}}, "run_times": ["melt and quench on the learned potential PET-MAD-S 1.6 (with VASP's single points, to correct its pressure), 6 runs (98 to 102 atoms): 3,206 to 7,614 s each on 4 vCPUs (AMD EPYC, Intel Xeon).", "r²SCAN+rVV10 relaxation in VASP, 6 runs (98 to 102 atoms): 358 to 2,519 s each on 16 vCPUs (AMD EPYC, Intel Xeon).", "r²SCAN response to a field in VASP, 4 runs (98 to 102 atoms): 2,877 to 3,300 s each on 16 vCPUs (AMD EPYC).", "r²SCAN response to a field in VASP (again, by damped steps, as the Born charges had missed their sum rule) (98 atoms): 5,937 s on 16 vCPUs (AMD EPYC).", "r²SCAN+rVV10 force constants in VASP, 4 runs (98 to 102 atoms): 765 to 1,217 s each on 16 vCPUs (AMD EPYC, Intel Xeon).", "r²SCAN+rVV10 elastic constants in VASP, 6 runs (98 to 102 atoms): 1,037 to 4,255 s each on 16 vCPUs (AMD EPYC, Intel Xeon).", "HSE06 levels in VASP, 4 runs (98 to 102 atoms): 275 to 337 s each on 16 vCPUs (AMD EPYC, Intel Xeon).", "r²SCAN optical spectrum in VASP, 4 runs (98 to 102 atoms): 780 to 1,160 s each on 16 vCPUs (AMD EPYC, Intel Xeon).", "r²SCAN response to a field in VASP (again, by damped steps, as the Born charges had missed their sum rule), with no result: 6,774 s on 16 vCPUs (AMD EPYC)."]}